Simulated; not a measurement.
{"formula": "BaCeUS6", "space_group": "P-31c", "property": "orbital make-up of the electronic states", "method": {"name": "r²SCAN+rVV10, with Löwdin's projections of the states", "program": "our DFT code", "known_error": "In our tests on 61 crystals, our DFT code and VASP agreed within 0.05 eV on a centre and 1 point on a share nine times in ten, but another choice of orbitals often changes a share by 10 to 60% of itself, and typically moves a centre by 0.1 eV, or by 0.3 for an early metal's d and 0.7 for a metal's p."}, "notes": ["Our DFT code projects the states on free atoms' orbitals, made orthogonal by Löwdin's method, and our own script averages over energy, so counts and shares are approximate.", "A shell's centre is the mean energy of the middle 80% of its filled states, over all its element's atoms, and its marks are the means around their 10% and 90% points. Its count includes its share of the bonds, so a formally empty shell has one too.", "Energies are from the valence-band top, and states are counted down to −12 eV, or −17 for Ba 5p, Ce 5d, U 6d and S 3p. A shell may have gaps between its marks, so its centre is a mean and needn't be a level. Weight in a distant band can pull a mark far out, and the centre too.", "In reality the 5f states of U are much changed by spin–orbit coupling and by correlation, which are left out, so their figures are only a rough guide.", "The shares of the highest filled and the lowest empty state are means over any states that are degenerate with them. Those within 0.3 eV can differ, since a flatter band nearby can outweigh that state.", "The rest of the states lies in shells that aren't named, such as most elements' outer s, or in no orbital, as between the atoms. Most metals' empty p shells aren't projected on, so their neighbours' counts and shares take in part of that weight.", "The empty d shell of Ba is projected on for the shares, and not for the counts.", "The d shells of Ba, Ce and U are wide enough to take in part of the neighbours' states, so their weight in the filled states can be too high.", "These states are calculated without spin–orbit coupling, which would split Ba 5p and Ce 4f.", "The remaining notes are on the crystal's structure and ground state.", "r²SCAN leaves the 4f electron of trivalent Ce at the Fermi level, which can make an insulator a metal. A partly filled 4f shell has several states in r²SCAN, and a calculation can end in one that is up to 0.1 eV per atom above the lowest.", "The gap in r²SCAN+rVV10 is typically 20 to 30% too narrow, by our tests.", "With spin–orbit coupling a gap in r²SCAN+rVV10 is usually too narrow, so it needn't be nearer the real one than the gap without."], "caution": "The crystal's structure or ground state is in some doubt; see the notes after the results.", "values": {"filled_shells": {"Ba 5p": {"electrons_per_atom": 6.0, "centre_eV": -12.05, "lower_mark_eV": -12.4, "upper_mark_eV": -10.7}, "Ce 5d": {"electrons_per_atom": 2.1, "centre_eV": null, "lower_mark_eV": null, "upper_mark_eV": -0.9}, "Ce 4f": {"electrons_per_atom": 1.0, "centre_eV": -0.72, "lower_mark_eV": -1.8, "upper_mark_eV": -0.2}, "U 6d": {"electrons_per_atom": 2.9, "centre_eV": null, "lower_mark_eV": null, "upper_mark_eV": -1.5}, "U 5f": {"electrons_per_atom": 2.8, "centre_eV": -1.0, "lower_mark_eV": -1.9, "upper_mark_eV": -0.5}, "S 3p": {"electrons_per_atom": 4.5, "centre_eV": -1.48, "lower_mark_eV": -2.7, "upper_mark_eV": -0.4}}, "shares_within_0.3_eV_of_the_valence_band_top_percent": {"S 3p": 79, "Ce 4f": 10, "U 5f": 5, "Ce 5d": 1, "Ba 5d": 1, "U 6d": 1, "the rest": 2}, "shares_within_0.3_eV_of_the_conduction_band_bottom_percent": {"Ce 4f": 70, "U 5f": 27, "S 3p": 2, "the rest": 1}, "shares_of_the_highest_filled_state_percent": {"S 3p": 91, "U 5f": 4, "Ce 4f": 2, "the rest": 3}, "shares_of_the_lowest_empty_state_percent": {"Ce 4f": 58, "U 5f": 40, "S 3p": 1}}, "structure": {"cell": {"a": 6.998, "c": 12.569}, "sites": [["Ba", "2b", 0, 0, 0], ["Ce", "2c", "1/3", "2/3", 0.25], ["U", "2d", "2/3", "1/3", 0.25], ["S", "12i", 0.0176, 0.3903, 0.6341]], "relaxed_in": "r²SCAN+rVV10", "starting_structure": "a calculated one from the Alexandria database"}, "ground_state": {"method": "r²SCAN+rVV10", "program": "our DFT code", "energy_above_hull_meV_per_atom": 139, "magnetic_order": "none"}, "notes_on_the_results": {"notes": ["Part of Ce 5d lies far down, among the s bands, which pull its lower mark down to −11.1 eV, and can pull its centre too, which comes out at −3.08 eV, so neither is given as a value.", "Part of U 6d lies far down, among the s bands, which pull its lower mark down to −11.4 eV, and can pull its centre too, which comes out at −4.03 eV, so neither is given as a value.", "The highest energy at which Ba 5p holds most of the states is −12.12 eV, and the next band begins 0.15 eV above that.", "The remaining notes are on the crystal's structure and ground state.", "Its Ce comes out tetravalent, with no moment, which is doubtful in a compound without N, O, F or Cl: in our tests Ce was trivalent in all 30 such compounds that had a gap and a measured structure, though most of their formulas ask for that. So the real crystal, if it exists, may have moments on Ce, and then a narrower gap or none, whatever the method's usual error."]}, "run_times": {"this_property": ["Our DFT code, r²SCAN+rVV10 single point with density of states, 2 runs (18 atoms, 48 k-points, 405-point k-mesh for the density of states): 54 to 68 s each on 16 vCPUs (Intel Xeon).", "Of these, the runs added for the analysis of the shells (methods run: r²SCAN+rVV10) used 18 vCPU-minutes.", "Of these, the runs added for the analysis of the band edges (methods run: r²SCAN+rVV10) used 14 vCPU-minutes.", "A calculation may also rest on runs that weren't added for it."]}}